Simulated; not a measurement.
{"formula": "RbAg(SO4)2", "space_group": "C2/m", "property": "effective masses", "method": {"name": "r²SCAN without spin–orbit coupling or phonons, as the bare bands' conductivity masses, averaged over each edge's carriers at 300 K", "program": "The DFT code and BoltzTraP2 26.3.1"}, "notes": ["A carrier's mass is the harmonic mean over directions.", "The distance to the next band is the least at one k-point, among the states within 0.1 eV of the edge.", "Values are capped at 50 mₑ. A heavier mass is only rough, and the interpolation's noise can make it far too light.", "Coordinates of k are in the reciprocal axes of the conventional cell.", "The remaining notes are on the crystal's structure and ground state.", "In our tests on oxides and fluorides of Cu or Ag that is beyond divalent, the gap in r²SCAN was typically 45 to 65% narrower than HSE06's, which may itself be too wide."], "caution": "Some of these results are doubtful; see the notes after them.", "values": {"electron_mass_mₑ": 2.7, "electron_masses_by_direction_mₑ": {"along b": 0.96, "at 2° from the normal to the bc plane": 20, "at 2° from c": "over 50"}, "electron_density_of_states_mass_mₑ": 8.7, "effective_density_of_conduction_states_at_300_K_per_cm3": 6.4e+20, "conduction_bottom_at": "near k = (0, 0.48, 0)", "distance_to_the_next_conduction_band_eV": "over 5", "hole_mass_mₑ": 3.9, "hole_masses_by_direction_mₑ": {"along b": 1.4, "normal to the bc plane": 24, "along c": "over 50"}, "hole_density_of_states_mass_mₑ": 12, "effective_density_of_valence_states_at_300_K_per_cm3": 1e+21, "valence_top_at": "zone-boundary point k = (1, 0, −0.5)", "distance_to_the_next_valence_band_eV": 0.05}, "structure": {"cell": {"a": 10.355, "b": 5.122, "c": 7.308, "beta": 117.08}, "sites": [["Rb", "2a", 0, 0, 0], ["Ag", "2d", 0, 0.5, 0.5], ["S", "4i", 0.1994, 0, 0.6598], ["O", "4i", 0.1672, 0, 0.4465], ["O", "4i", 0.3514, 0, 0.8081], ["O", "8j", 0.1313, 0.2367, 0.711]], "relaxed_in": "r²SCAN", "starting_structure": "a calculated one, made by putting other elements into a structure from the Materials Project or the Crystallography Open Database and relaxing it with the learned potential PET-OMat"}, "ground_state": {"method": "r²SCAN", "program": "dft", "energy_above_hull_meV_per_atom": 17, "magnetic_order": "none"}, "notes_on_the_results": {"notes": ["Electrons, whose edge lies at a point near k = (0, 0.48, 0): 0.96 mₑ along b, 20.0 at 2° from the normal to the bc plane and 130 at 2° from c, with a harmonic mean of 2.73. Their density-of-states mass, with all bands and valleys, is 8.65 mₑ. At the edge's own wavevector, the next band lies 7.37 eV higher. Among the states within 0.1 eV of the edge, that vertical distance falls to about 6.64 eV.", "Holes, whose edge lies at the zone-boundary point k = (1, 0, −0.5): 1.40 mₑ along b, 23.7 normal to the bc plane and 120 along c, with a harmonic mean of 3.94. Their density-of-states mass, with all bands and valleys, is 11.9 mₑ. At the edge's own wavevector, the next band lies 0.16 eV lower. Among the states within 0.1 eV of the edge, that vertical distance falls to about 0.05 eV.", "HSE06 puts the valence top near k = (0, 0.48, 0), so the holes' masses may differ from these.", "The gap of these bands, 0.80 eV, is well under HSE06's with spin–orbit coupling, 1.72, so their edges may be other states than the real ones, or have other shapes."], "on_the_method": {"known_error": "We have no test on bands as narrow as its holes', whose masses depend strongly on the functional, and whose real carriers often hop as small polarons."}}, "run_times": {"this_property": ["r²SCAN single point with band energies, 5 runs (12 atoms, 144 k-points): from 7 s (bands at 86 k-points) to 18 s (bands at 320 k-points) on 16 vCPUs (Intel Xeon), summing to 56 s.", "r²SCAN single point with band energies (12 atoms, 144 k-points, bands at 1 k-point): 12 s on 4 vCPUs (Intel Xeon).", "BoltzTraP2, band interpolation and Boltzmann transport (12 atoms, 6 bands, 596 irreducible k-points): 9 s on 4 vCPUs (AMD EPYC).", "Together these used 16 vCPU-minutes."]}}